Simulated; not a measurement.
{"series": "Capture at the (-1/-2) level of C_Ge in germanium, alone and with a neighbouring defect", "what_changes": "the neighbour", "about": "These values are gathered from the members' own records, and the series may have further members that aren't given here. A pair of members is compared in the methods that have both. The methods disagree on it if two put it in opposite orders, each by more than any stated margin, and it's otherwise too close to tell if one is within that margin. Signs are counted likewise. A percentage is null where the mean size is within the margin. Agreement between methods doesn't show that they're right.", "quantities": [{"quantity": "the level above the valence band, in eV", "methods_and_checks": ["DFT, in supercells of 120 to 224 sites, with the screened hybrid HSE06, r²SCAN with 1/ε∞ of exact exchange (DD-r²SCAN), the middle-range hybrid HISS and plain r²SCAN. Each has its own band edges and its own curves, along the line between the two charges' minima. A small v is a vacancy. HSE06's levels passed their lab check, missing 55 measured ones, mostly in Si, Ge and GaN, by 0.13 eV on average (10% of the gap), while HISS's and r²SCAN's failed it. HSE06's differences within a host missed by 0.14 eV, nearly their own mean size, its only three in oxides were about 0.4 eV too shallow, and no gate oxide or silicon nitride was checked."], "members": [{"member": "C_Ge–v_Ge", "note": "Its own record has further notes.", "HSE06": 0.43, "DD-r²SCAN": 0.37, "HISS": 0.57}, {"member": "C_Ge–C_Ge", "note": "Its own record has further notes. It's outside the gap in r²SCAN.", "HSE06": 0.64, "DD-r²SCAN": 0.63, "HISS": 0.89, "r²SCAN": 0.47}], "agreement": {"margin": 0.03, "all methods": {"on_each_member's_sign": {"agree": 2, "disagree": 0}, "on_each_pair's_order": {"agree": 1, "disagree": 0}}, "DD-r²SCAN against HSE06": {"on_each_member's_sign": {"agree": 2, "disagree": 0}, "on_each_pair's_order": {"agree": 1, "disagree": 0}, "mean_difference": -0.035, "mean_absolute_difference_as_percent_of_the_mean_size": 6.5, "mean_absolute_difference_in_changes_between_members_as_percent_of_their_mean_size": 23.8}, "HISS against HSE06": {"on_each_member's_sign": {"agree": 2, "disagree": 0}, "on_each_pair's_order": {"agree": 1, "disagree": 0}, "mean_difference": 0.195, "mean_absolute_difference_as_percent_of_the_mean_size": 36.4, "mean_absolute_difference_in_changes_between_members_as_percent_of_their_mean_size": 52.4}}}, {"quantity": "the mean of the two charges' relaxation energies, in eV", "methods_and_checks": ["DFT, in supercells of 120 to 224 sites, with the screened hybrid HSE06, r²SCAN with 1/ε∞ of exact exchange (DD-r²SCAN), the middle-range hybrid HISS and plain r²SCAN. Each has its own band edges and its own curves, along the line between the two charges' minima. A small v is a vacancy. These missed their lab check: 20 in HSE06, mostly in GaN, were too large by 0.17 eV on average (53% of their mean), as an offset and not a factor, though changes within a host were good to 28%."], "members": [{"member": "C_Ge–v_Ge", "note": "Its own record has further notes."}, {"member": "C_Ge–C_Ge", "note": "Its own record has further notes."}]}, {"quantity": "the classical barrier to capturing an electron, in eV, where the level is in the gap and the curves give one under 2.5", "methods_and_checks": ["DFT, in supercells of 120 to 224 sites, with the screened hybrid HSE06, r²SCAN with 1/ε∞ of exact exchange (DD-r²SCAN), the middle-range hybrid HISS and plain r²SCAN. Each has its own band edges and its own curves, along the line between the two charges' minima. A small v is a vacancy. These missed their lab check: half of 16 in HSE06 were 0.12 to 2.3 eV where the measured activation energy is under 0.09, so a high one doesn't show that the real capture is slow."], "members": [{"member": "C_Ge–v_Ge", "note": "Its own record has further notes. DD-r²SCAN's and HISS's rest on an extended curve."}, {"member": "C_Ge–C_Ge", "note": "Its own record has further notes.", "HSE06": 0.0, "DD-r²SCAN": 0.0, "HISS": 0.0}]}]}